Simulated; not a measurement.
{"material": "amorphous Sb₁₂In₁₁Te₇₇", "nominal_atomic_percent": {"In": 11.0, "Sb": 12.0, "Te": 77.0}, "how_its_cells_were_made": "A learned potential (a NEP) cooled 6 melts of about 100 atoms (starting temperature 1200 K) at 0.7 to 2.1 K/ps, under 0.3 GPa, and another, PET-MAD, annealed them. VASP, in r²SCAN+rVV10 without spin, then relaxed each glass's atoms and volume at 0 K. The melts were cooled under a load, which was chosen to bring six trial glasses near their measured densities. So fast a quench leaves more disorder than a real glass has, and the composition may really crystallise or unmix.", "cell": "Number 3 of 6. One cell's values scatter about the glass's.", "atoms_in_the_cell": {"In": 11, "Sb": 11, "Te": 75}, "structure": {"method": "A learned potential's quench, last relaxed in r²SCAN+rVV10 by our DFT code.", "cubic_cell_side_angstrom": 15.048, "positions_angstrom": {"In": [[11.89, 2.95, 11.1], [13.47, 14.62, 10.09], [6.24, 2.94, 13.57], [5.57, 0.15, 9.86], [10.32, 10.63, 12.73], [8.56, 1.76, 1.73], [11.0, 5.04, 7.36], [2.08, 4.8, 10.09], [4.63, 1.37, 2.45], [11.2, 5.25, 2.84], [0.85, 12.74, 13.97]], "Sb": [[3.08, 0.8, 14.08], [13.83, 10.83, 1.57], [8.29, 8.88, 2.19], [3.37, 6.85, 2.4], [7.74, 11.66, 10.04], [7.2, 4.49, 9.96], [12.18, 8.47, 4.56], [1.71, 13.73, 2.57], [9.31, 14.54, 12.47], [5.96, 5.9, 6.38], [13.29, 12.28, 5.97]], "Te": [[9.47, 1.99, 9.77], [3.7, 6.61, 8.17], [2.43, 1.22, 4.21], [8.45, 12.94, 3.64], [10.11, 8.06, 0.06], [7.89, 4.51, 4.41], [10.27, 10.82, 3.0], [6.52, 13.44, 11.93], [3.03, 12.19, 4.78], [12.9, 5.76, 5.34], [13.8, 11.97, 9.28], [1.85, 5.33, 6.02], [2.93, 14.99, 8.63], [3.42, 10.04, 12.0], [4.23, 14.5, 5.8], [10.47, 12.66, 10.61], [14.24, 15.02, 6.29], [7.21, 0.57, 14.67], [7.72, 9.62, 12.08], [11.66, 2.56, 3.99], [0.82, 3.08, 12.07], [1.62, 11.06, 1.12], [7.07, 11.05, 14.96], [1.08, 0.5, 10.85], [8.07, 4.85, 12.68], [12.41, 0.51, 12.5], [0.95, 9.02, 11.23], [12.11, 0.82, 7.93], [3.29, 8.65, 4.6], [13.61, 13.17, 3.11], [0.52, 0.32, 0.07], [2.32, 2.89, 7.64], [10.99, 0.51, 2.23], [4.83, 11.14, 9.04], [6.5, 5.72, 1.67], [14.88, 9.4, 4.45], [11.67, 3.0, 14.93], [7.58, 14.47, 7.99], [5.98, 8.57, 5.17], [9.65, 12.66, 14.69], [0.99, 12.11, 7.53], [4.23, 13.99, 0.96], [9.35, 7.02, 4.3], [12.17, 8.97, 11.38], [13.27, 11.84, 13.95], [12.01, 9.32, 7.32], [0.19, 8.17, 13.75], [10.5, 13.13, 6.33], [2.18, 9.62, 8.04], [0.47, 6.52, 2.74], [12.39, 4.92, 13.04], [6.18, 7.14, 14.32], [4.0, 3.24, 0.36], [9.53, 10.63, 7.08], [4.77, 9.21, 0.5], [9.31, 4.34, 0.82], [9.05, 3.0, 7.02], [2.61, 12.7, 11.84], [13.31, 3.67, 8.66], [14.5, 2.4, 3.68], [14.97, 7.96, 7.19], [14.59, 6.21, 9.65], [9.22, 6.88, 8.58], [1.46, 5.71, 13.85], [6.27, 11.56, 2.67], [0.22, 3.98, 1.56], [5.03, 2.71, 11.01], [3.64, 6.3, 12.08], [6.1, 12.38, 6.81], [12.49, 7.26, 1.27], [4.09, 4.78, 4.42], [5.8, 7.05, 10.07], [5.09, 2.87, 7.26], [10.6, 6.8, 11.08], [6.95, 1.49, 4.0]]}}, "density": {"method": "The volume that VASP's r²SCAN+rVV10 gave after the learned potential's quench.", "known_error": "It was about 4% under the measured density in 32 chalcogenide glasses and films.", "g_per_cm3": 5.93}, "thermal_conductivity": {"method": "Calculated by the harmonic theory of Allen and Feldman, in r²SCAN+rVV10 without spin, by our plane-wave PAW DFT code. That relaxed the cell's atoms again at its volume, to 0.003 eV/Å, and found its force constants by perturbation theory, at 300 eV and Γ. They were interpolated to 4×4×4 wavevectors. The long-ranged forces of the Born charges are left out in this cell, where the filled and empty levels at that k-point, which may be a defect's, lie within 0.5 eV, and the levels there are smeared by 0.05 eV. A mode's diffusivity sums its couplings to the others by the heat flux, and we gave that sum's delta function a Gaussian's standard deviation of 0.27 meV, which is four spacings of the lower half of the modes. The modes have Bose–Einstein statistics, and the structure is frozen at every temperature. Anharmonicity, the long free paths of sound waves, any electrons' heat and a film's interfaces are left out.", "known_error": "It usually reads low, and it failed its check on changes. For about 35 chalcogenide glasses and films at room temperature, it gave a median of about 0.75 of the measured value, and 0.6 to 1.15 for eight in ten. Most bulk selenides read about 0.7, as did Ge₂Sb₂Te₅, the best-measured film, while one laboratory's films and two Te-rich glasses mostly read high. It followed the changes among bulk Ge–Ga–Se glasses, but among like tellurides it did worse than assuming none. Other temperatures are unchecked, and many such glasses soften or crystallise below 600 K.", "cautions": ["Some of these results are doubtful; see the notes after them."], "at_300_k_w_per_m_k": 0.141, "along_x_y_and_z_at_300_k_w_per_m_k": [0.143, 0.139, 0.14], "by_temperature_w_per_m_k": {"100 K": 0.133, "150 K": 0.138, "200 K": 0.139, "250 K": 0.14, "300 K": 0.141, "400 K": 0.141, "500 K": 0.142, "600 K": 0.142}, "notes_on_the_results": {"cautions": ["In this cell, some interpolated modes away from Γ are imaginary, and are left out."]}}, "notes_on_the_results": {"remarks": ["1 of the 6 melts showed Bragg peaks at first, and ended amorphous only when cooled again, faster."]}, "run_times": ["r²SCAN+rVV10 relaxation, perturbation theory and Allen–Feldman sums in our DFT code (97 atoms): 3,152 s on 16 vCPUs (AMD EPYC)."]}